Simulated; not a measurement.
{"formula": "YCu2Si2", "space_group": "I4/mmm", "property": "Bader charges", "method": {"name": "r²SCAN, with Bader's analysis of the density", "program": "our DFT code", "known_error": "In our tests on over 100 crystals, our DFT code's and VASP's mean charges of an element differed by 0.01 e in the median, and by about 0.3 e at most, in perchlorates, where our DFT code's match a calculation with all the electrons."}, "notes": ["A Bader charge is not an oxidation state: in a salt it's usually smaller, and in an alloy it also counts how the atoms share the space.", "Our own script averages the atoms' charges, and gives any maximum of the density on a bond between two like atoms of a non-metal or metalloid to those atoms.", "Electrons between the atoms, as in an electride, count as an atom's unless the density has a maximum there."], "values": {"mean_charges_e": {"Y": 1.7, "Cu": -0.33, "Si": -0.52}, "mean_basin_volumes_Å3": {"Y": 14.8, "Cu": 14.0, "Si": 17.5}}, "structure": {"cell": {"a": 3.969, "c": 9.894}, "sites": [["Y", "2a", 0, 0, 0], ["Cu", "4d", 0, 0.5, 0.25], ["Si", "4e", 0, 0, 0.3813]], "relaxed_in": "r²SCAN", "starting_structure": "a calculated one from the Materials Project"}, "ground_state": {"method": "r²SCAN", "program": "our DFT code", "energy_above_hull_meV_per_atom": 0, "magnetic_order": "none"}, "run_times": {"this_property": ["Our DFT code, r²SCAN single point with Bader charges (5 atoms, 1,125 k-points): 6 s on 4 vCPUs (AMD EPYC)."]}}